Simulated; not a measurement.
{"title": "On β-ZrF₄(-111), one Zr atom takes 1 C₂H₅ in exchange for the surface's halide", "sort": "ligand exchange", "process": "A model of a step in thermal atomic layer etching. Materials and reagents are varied systematically, so this pair needn't be a known or workable etch.", "surface": "β-ZrF₄(-111). The reacting atom is one of the top Zr atoms, chosen for its low coordination. It starts with 6 F as neighbours, of which 1 F is terminal.", "notation": "Each energy is that of its equation's right side less the left, so it's negative where energy is released. What isn't in square brackets is a gas.", "series": [{"series": "On fluorides and fluorinated surfaces, a metal atom takes 1 C₂H₅ in exchange for the surface's halide", "what_changes": "the surface", "here": "β-ZrF₄(-111)"}, {"series": "On surfaces of ZrF₄, a metal atom takes 1 C₂H₅ in exchange for the surface's halide", "what_changes": "the face or the site", "here": "β-ZrF₄(-111)"}, {"series": "On β-ZrF₄(-111), one Zr atom takes 1 of an anionic ligand in exchange for the surface's halide", "what_changes": "the ligand", "here": "C₂H₅"}, {"series": "On β-ZrF₄(-111), one Zr atom takes one C₂H₅ after another", "what_changes": "their number", "here": 1}], "method": {"slab": "The slab was cut from the crystal, at r²SCAN+rVV10's lattice, as a stoichiometric and nonpolar one whose ending the learned potential PET-MAD chose. Both its sides were relaxed in r²SCAN+rVV10 before its lowest atoms were held. For this record DFT relaxed all but the 40 held atoms of the slab's 135 (Zr₂₇F₁₀₈), in a periodic cell of 12.59 by 15.35 Å at 112° (1.80 nm²) that is 30 Å high.", "dft": "Plane-wave PAW DFT in our DFT code, with a cutoff of 570 eV (around which the plane waves fade out), the Γ point alone, Gaussian smearing of 0.02 eV and a dipole correction. Each gas is one molecule in a box, at the same cutoff. Structures were converged on r²SCAN+rVV10's own forces, to 0.03 eV/Å unless a doubt says otherwise, by our optimiser, in which a learned potential only chooses the next point. Each energy is then a single point with a search for lower electronic states, magnetic ones included. The values in HSE06-D3(BJ), rev-vdW-DF2, RPBE and ωB97M-V are such single points on r²SCAN+rVV10's structures, and not those methods' own minima or saddles. RPBE has no dispersion term, so can put a state that dispersion binds, as it does a large adsorbed molecule, far too high.", "search": "Each changed surface was searched with the potential PET-MAD-S 1.6, learned from r²SCAN without spin, with D3(BJ) added, in 144 to 480 relaxations from random starts, short hot dynamics, ligands placed anew and hops of anions. Only forms in which every ligand is whole and bonded to the reacting atom, and no other metal atom has moved by over 1.6 Å, were counted. Those counts include a deeper search, from new starts and with more moves of anions, for the surface without its Zr atom and 4 F. The vacancy was also searched without the limit on moves, which gained 0.1 eV at most. Molecules' shapes and spins were searched with the learned potential OrbMol-v2. DFT relaxed the lowest one or few of each, and its own lowest is given. A lower form may exist.", "crystal": "The bulk crystal is ZrF₄ in the space group C2/c, relaxed in r²SCAN+rVV10, with a 3×3×4 mesh of k-points."}, "known_errors": ["This sort missed our check against the temperatures at which chlorosilanes and TiCl₄ begin to etch fluoride powders, which tests only an order. Over 17 cases, the energy of an atom's whole removal from one flat face in r²SCAN+rVV10 put 28 of 38 like pairs (74%) in the measured order, where the mark was 75% and chance gives 50%. Those cases rest on seven slabs, and no other ligand or sort of surface was tested.", "A search with twice the effort and another seed led DFT to a form of one of the changed surfaces over 0.1 eV lower in 11 of 46 repeated cases (by up to 1.33 eV). Those repeats were made without any deeper search. On halides, slabs with 1.5 to 2.1 times the atoms changed 12 cases' energies by 0.076 eV on average (2.1% of their mean size), and by at most 0.22. VASP, on the same structures and where it found the same total moments, changed 26 cases' energies by 0.035 eV on average (1.3% of their mean size), and by at most 0.18. A finer k-mesh changed 24 cases' energies by 0.007 eV on average (0.2% of their mean size), and by at most 0.08.", "With two or more ligands on the atom, one search alone can miss a far lower form. ", "Molecules and crystals passed our check of the changes between like cases, against measured or tabulated enthalpies, which include the vibrations that these energies lack. r²SCAN+rVV10's mean errors, with their shares of the enthalpies' mean size, were 0.17 eV (5%) for 19 sublimations of halides, 0.10 eV (9%) for 13 gaseous dimers and adducts, 0.31 eV (33%) for 9 gas reactions that each exchange two to four F for Cl (half of it from InF₃ alone) and 0.33 eV (35%) for 4 reactions that form gaseous acetylacetonates. In the first two groups its values mostly lie above the enthalpies. On r²SCAN+rVV10's structures the four shares were 4, 8, 50 and 52% in HSE06-D3(BJ); 11, 10, 39 and 46% in rev-vdW-DF2; 43, 42, 41 and 53% in RPBE; 4, 5, 35 and 24% in ωB97M-V.", "Energies are electronic ones, extrapolated to no smearing, with no zero-point, thermal or entropy terms and no spin–orbit coupling. They hold for this slab and coverage, and the slab's size wasn't varied for this case.", "These are differences between minima. No barrier was calculated, nor any decomposition of the ligands, and each gas is the one written molecule, though some would condense or form larger ones."], "values": [{"quantity": "energy to take up the last ligand from its acid", "definition": "[the starting surface] + C₂H₆ → [the surface with 1 C₂H₅ on its Zr atom and 1 F fewer] + HF", "eV": {"r²SCAN+rVV10": 2.36, "HSE06-D3(BJ)": 2.27, "rev-vdW-DF2": 2.35, "RPBE": 2.63, "ωB97M-V": 2.35}, "agreement": "The 4 methods with dispersion agree on the sign, and span 0.09 eV, or 4% of r²SCAN+rVV10's value. RPBE, without dispersion, has the same sign as r²SCAN+rVV10."}, {"quantity": "energy for the atom to leave with its ligands", "definition": "[the surface with 1 C₂H₅ on its Zr atom and 1 F fewer] → [the surface without its Zr atom and 4 F] + ZrF₃(C₂H₅)", "eV": {"r²SCAN+rVV10": 2.82, "HSE06-D3(BJ)": 2.47, "rev-vdW-DF2": 2.05, "RPBE": 0.31, "ωB97M-V": 2.8}, "agreement": "The 4 methods with dispersion agree on the sign, and span 0.77 eV, or 27% of r²SCAN+rVV10's value. RPBE, without dispersion, has the same sign as r²SCAN+rVV10."}, {"quantity": "energy for the atom to leave as its plain halide", "definition": "[the starting surface] → [the surface without its Zr atom and 4 F] + ZrF₄", "eV": {"r²SCAN+rVV10": 2.75, "HSE06-D3(BJ)": 2.41, "rev-vdW-DF2": 2.02, "RPBE": 0.52, "ωB97M-V": 2.74}, "agreement": "The 4 methods with dispersion agree on the sign, and span 0.73 eV, or 27% of r²SCAN+rVV10's value. RPBE, without dispersion, has the same sign as r²SCAN+rVV10."}, {"quantity": "energy of the whole removal from this site", "definition": "[the starting surface] + C₂H₆ → [the surface without its Zr atom and 4 F] + ZrF₃(C₂H₅) + HF", "eV": {"r²SCAN+rVV10": 5.18, "HSE06-D3(BJ)": 4.74, "rev-vdW-DF2": 4.4, "RPBE": 2.95, "ωB97M-V": 5.15}, "agreement": "The 4 methods with dispersion agree on the sign, and span 0.78 eV, or 15% of r²SCAN+rVV10's value. RPBE, without dispersion, has the same sign as r²SCAN+rVV10."}, {"quantity": "energy of the whole removal from the bulk crystal", "definition": "[one Zr atom's share of the bulk crystal] + C₂H₆ → ZrF₃(C₂H₅) + HF", "eV": {"r²SCAN+rVV10": 5.03, "HSE06-D3(BJ)": 4.61, "rev-vdW-DF2": 4.27, "RPBE": 2.8, "ωB97M-V": 5.03}, "agreement": "The 4 methods with dispersion agree on the sign, and span 0.76 eV, or 15% of r²SCAN+rVV10's value. RPBE, without dispersion, has the same sign as r²SCAN+rVV10."}, {"quantity": "energy to take up the last ligand from another reagent", "definition": "[the starting surface] + Zn(C₂H₅)₂ → [the surface with 1 C₂H₅ on its Zr atom and 1 F fewer] + ZnF(C₂H₅)", "eV": {"r²SCAN+rVV10": 1.04, "HSE06-D3(BJ)": 1.06, "rev-vdW-DF2": 1.09, "RPBE": 1.35, "ωB97M-V": 1.09}, "agreement": "The 4 methods with dispersion agree on the sign, and span 0.05 eV, or 5% of r²SCAN+rVV10's value. RPBE, without dispersion, has the same sign as r²SCAN+rVV10."}, {"quantity": "energy of the whole removal from this site by that reagent", "definition": "[the starting surface] + Zn(C₂H₅)₂ → [the surface without its Zr atom and 4 F] + ZrF₃(C₂H₅) + ZnF(C₂H₅)", "eV": {"r²SCAN+rVV10": 3.86, "HSE06-D3(BJ)": 3.53, "rev-vdW-DF2": 3.14, "RPBE": 1.66, "ωB97M-V": 3.89}, "agreement": "The 4 methods with dispersion agree on the sign, and span 0.75 eV, or 19% of r²SCAN+rVV10's value. RPBE, without dispersion, has the same sign as r²SCAN+rVV10."}], "notes": ["In the search for the surface with 1 C₂H₅ on its Zr atom and 1 F fewer, the learned potential met a form 0.76 eV below its own lowest, in which a ligand broke up or bonded to another atom than a metal's, and which DFT didn't calculate. That potential is unreliable where electrons pass to such a metal: it put a hydride on ZrF₄ 2.2 eV lower with its H moved to an F, which in r²SCAN+rVV10 is 2.7 eV higher."], "states": {"about": "All of these are r²SCAN+rVV10's, unless a key names another method. An atom's number is its place in the cell, and a bonded neighbour is any atom within about 1.3 times the sum of the covalent radii. A slab's gap and edges are those of the whole thin slab at its k-points, surface states and underside included, so they aren't the material's own. Where a molecule has no bound empty level, its LUMO is a state of its box. The dipole is the whole cell's, and is positive where its positive end is on top. Numbers differ from state to state. Positions are those of the reacting atom, its ligands and their bonded neighbours, or of the atoms around a vacancy, with the vacuum along +z.", "each": [{"state": "the starting surface", "formula": "Zr₂₇F₁₀₈", "bonded_neighbours_Å": {"Zr17": "F112 1.88, F49 1.99, F70 2.06, F61 2.09, F73 2.10, F77 2.11"}, "bonds_that_tie_it_to_the_surface_Å": {"Zr17": [1.99, 2.06, 2.09, 2.1, 2.11]}, "bader_charges_e": {"Zr17": 2.89}, "gap_eV": {"r²SCAN+rVV10": 5.53, "HSE06-D3(BJ)": 7.02}, "band_edges_from_the_vacuum_eV": {"r²SCAN+rVV10": {"highest_filled": -10.1, "lowest_empty": -4.57}, "HSE06-D3(BJ)": {"highest_filled": -11.23, "lowest_empty": -4.21}}, "dipole_e_Å": 0.5, "positions_Å": "Zr17 1.14 2.70 14.74; F49 -0.49 1.56 14.67; F61 -0.09 4.36 14.44; F70 2.49 1.14 14.52; F73 2.74 4.02 14.41; F77 0.91 2.79 12.64; F112 1.22 2.90 16.60"}, {"state": "the surface with 1 C₂H₅ on its Zr atom and 1 F fewer", "formula": "Zr₂₇C₂H₅F₁₀₇", "other_starts_relaxed_by_dft_lie_higher_by_eV": [0.09, 0.51, 0.65], "bonded_neighbours_Å": {"Zr17": "F111 2.00, F72 2.11, F69 2.12, F76 2.12, F60 2.18, C135 2.17, C136 2.61, H140 2.29"}, "bonds_that_tie_it_to_the_surface_Å": {"Zr17": [2.0, 2.11, 2.12, 2.12, 2.18]}, "ligands'_bonds_to_metal_atoms_Å": ["C₂H₅: C135–Zr17 2.17, C136–Zr17 2.61"], "rise_from_its_starting_place_Å": -0.01, "bader_charges_e": {"Zr17": 2.65, "C135": -0.39, "sum over the ligands": -0.33}, "gap_eV": {"r²SCAN+rVV10": 2.91, "HSE06-D3(BJ)": 3.93}, "band_edges_from_the_vacuum_eV": {"r²SCAN+rVV10": {"highest_filled": -6.91, "lowest_empty": -4.0}, "HSE06-D3(BJ)": {"highest_filled": -7.55, "lowest_empty": -3.62}}, "dipole_e_Å": 1.06, "positions_Å": "Zr17 1.16 2.65 14.72; F60 -0.12 4.36 14.33; F69 2.62 1.13 14.56; F72 2.79 3.96 14.42; F76 0.89 2.85 12.63; F111 -0.52 1.56 14.68; C135 0.90 3.41 16.74; C136 1.36 2.05 17.26; H137 -0.14 3.63 16.98; H138 1.55 4.24 17.02; H139 2.41 2.04 17.55; H140 1.26 1.22 16.52; H141 0.75 1.68 18.08"}, {"state": "C₂H₆", "formula": "C₂H₆", "bonded_neighbours_Å": {"H1": "C2 1.09"}, "bader_charges_e": {"H1": -0.02, "C2": 0.06}}, {"state": "HF", "formula": "HF", "bonded_neighbours_Å": {"H1": "F2 0.92"}, "bader_charges_e": {"H1": 0.72, "F2": -0.72}}, {"state": "the surface without its Zr atom and 4 F", "formula": "Zr₂₆F₁₀₄", "other_starts_relaxed_by_dft_lie_higher_by_eV": [0.15, 0.15, 0.18, 0.33], "bonded_neighbours_Å": {"F58": "Zr11 1.89", "F73": "Zr9 2.07, Zr12 2.27", "F67": "Zr14 1.88", "F107": "Zr10 1.88", "Zr11": "F58 1.89, F71 2.02, F105 2.02, F70 2.05, F44 2.08, F59 2.09", "Zr10": "F107 1.88, F55 2.07, F75 2.08, F56 2.09, F57 2.11, F52 2.13, F110 2.28", "Zr5": "F113 1.87, F95 1.99, F102 2.05, F40 2.07, F38 2.07, F94 2.14", "Zr12": "8 F at 2.07 to 2.27"}, "gap_eV": {"r²SCAN+rVV10": 5.57, "HSE06-D3(BJ)": 7.06}, "dipole_e_Å": 0.59, "positions_Å": "Zr5 -2.68 0.66 13.76; Zr10 4.08 5.87 13.94; Zr11 -1.80 5.21 13.11; Zr12 3.36 3.15 10.77; F58 -1.34 3.99 14.48; F67 3.82 1.12 14.95; F73 1.38 3.25 11.87; F107 3.25 5.22 15.50"}, {"state": "ZrF₃(C₂H₅)", "formula": "ZrC₂H₅F₃", "bonded_neighbours_Å": {"Zr1": "F4 1.90, F3 1.91, F2 1.91, C5 2.20"}, "bader_charges_e": {"Zr1": 2.58, "F2": -0.7, "F3": -0.7, "F4": -0.7, "C5": -0.46}, "homo_lumo_gap_eV": {"r²SCAN+rVV10": 4.71, "HSE06-D3(BJ)": 5.72}, "positions_Å": "Zr1 10.02 7.77 8.20; F2 10.45 9.50 8.87; F3 10.15 7.63 6.30; F4 10.96 6.38 9.10; C5 7.87 7.53 8.62; C6 7.15 8.66 7.88; H7 7.69 7.58 9.70; H8 7.52 6.54 8.29; H9 7.32 8.60 6.80; H10 7.49 9.64 8.21; H11 6.07 8.63 8.03"}, {"state": "ZrF₄", "formula": "ZrF₄", "bonded_neighbours_Å": {"Zr1": "F5 1.90, F3 1.90, F2 1.90, F4 1.90"}, "bader_charges_e": {"Zr1": 2.75, "F5": -0.69}}, {"state": "Zn(C₂H₅)₂", "formula": "ZnC₄H₁₀", "bonded_neighbours_Å": {"Zn1": "C2 1.93, C9 1.93"}, "bader_charges_e": {"Zn1": 0.78, "C9": -0.31}}, {"state": "ZnF(C₂H₅)", "formula": "ZnC₂H₅F", "bonded_neighbours_Å": {"Zn1": "F2 1.74, C3 1.90"}, "bader_charges_e": {"Zn1": 0.99, "F2": -0.72, "C3": -0.27}}]}, "run_times": ["r²SCAN+rVV10 relaxation in our DFT code, with the learned potential PET-MAD choosing the steps, 15 runs (130 to 141 atoms): 48 to 160 s each on 16 vCPUs (AMD EPYC).", "r²SCAN+rVV10 single point in our DFT code, with a search for lower electronic states, 15 runs (130 to 141 atoms): 89 to 208 s each on 16 vCPUs (AMD EPYC).", "search for low forms with the learned potential PET-MAD and D3(BJ), 5 runs (130 to 141 atoms): 2,089 to 2,965 s each on 16 vCPUs (AMD EPYC, Intel Xeon).", "search for low forms with the learned potential PET-MAD and D3(BJ) (135 atoms): 2,997 s on 32 vCPUs (AMD EPYC).", "rev-vdW-DF2 single point in our DFT code, with a search for lower electronic states, 4 runs (130 to 141 atoms): 48 to 105 s each on 16 vCPUs (AMD EPYC).", "RPBE single point in our DFT code, with a search for lower electronic states, 4 runs (130 to 141 atoms): 39 to 64 s each on 16 vCPUs (AMD EPYC).", "HSE06-D3(BJ) single point in our DFT code, with a search for lower electronic states, 4 runs (130 to 141 atoms): 20 to 27 s each on one H200.", "ωB97M-V single point in our DFT code, with a search for lower electronic states (135 atoms): 58 s on one H100.", "ωB97M-V single point in our DFT code, with a search for lower electronic states, 3 runs (130 to 141 atoms): 57 to 85 s each on one H200.", "search for a molecule's low forms with the learned potential OrbMol-v2, 6 runs (2 to 15 atoms): 11 to 43 s each on 8 vCPUs (AMD EPYC, Intel Xeon).", "r²SCAN+rVV10 relaxation of a molecule in our DFT code, with the learned potential OrbMol-v2 choosing the steps, 6 runs (2 to 15 atoms): 12 to 21 s each on 16 vCPUs (AMD EPYC).", "r²SCAN+rVV10 single point of a molecule in our DFT code, with a search for lower electronic states, 6 runs (2 to 15 atoms): 32 to 54 s each on 8 vCPUs (AMD EPYC).", "rev-vdW-DF2 single point of a molecule in our DFT code, with a search for lower electronic states, 6 runs (2 to 15 atoms): 18 to 36 s each on 8 vCPUs (AMD EPYC).", "RPBE single point of a molecule in our DFT code, with a search for lower electronic states, 6 runs (2 to 15 atoms): 9 to 18 s each on 8 vCPUs (AMD EPYC).", "HSE06-D3(BJ) single point of a molecule in our DFT code, with a search for lower electronic states, 2 runs (2 to 8 atoms): 19 to 24 s each on 8 vCPUs (AMD EPYC).", "ωB97M-V single point of a molecule in our DFT code, with a search for lower electronic states, 2 runs (2 to 8 atoms): 65 to 66 s each on 8 vCPUs (AMD EPYC).", "HSE06-D3(BJ) single point of a molecule in our DFT code, with a search for lower electronic states, 4 runs (5 to 15 atoms): 10 to 13 s each on one H200.", "ωB97M-V single point of a molecule in our DFT code, with a search for lower electronic states, 4 runs (5 to 15 atoms): 14 to 20 s each on one H200.", "r²SCAN+rVV10 single point of the bulk crystal in our DFT code, with a search for lower electronic states (30 atoms): 18 s on 16 vCPUs (AMD EPYC).", "rev-vdW-DF2 single point of the bulk crystal in our DFT code, with a search for lower electronic states (30 atoms): 11 s on 16 vCPUs (AMD EPYC).", "RPBE single point of the bulk crystal in our DFT code, with a search for lower electronic states (30 atoms): 10 s on 16 vCPUs (AMD EPYC).", "HSE06-D3(BJ) single point of the bulk crystal in our DFT code, with a search for lower electronic states (30 atoms): 23 s on one H200.", "ωB97M-V single point of the bulk crystal in our DFT code, with a search for lower electronic states (30 atoms): 36 s on one H200."]}